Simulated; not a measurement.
{"formula": "BaPd3Te2", "space_group": "C2/m", "property": "orbital make-up of the electronic states", "method": {"name": "r²SCAN, with Löwdin's projections of the states", "program": "our DFT code", "known_error": "In our tests on 61 crystals, our DFT code and VASP agreed within 0.05 eV on a centre and 1 point on a share nine times in ten, but another choice of orbitals often changes a share by 10 to 60% of itself, and typically moves a centre by 0.1 eV, or by 0.3 for an early metal's d and 0.7 for a metal's p."}, "notes": ["Our DFT code projects the states on free atoms' orbitals, made orthogonal by Löwdin's method, and our own script averages over energy, so counts and shares are approximate.", "A shell's centre is the mean energy of the middle 80% of its filled states, over all its element's atoms, and its marks are the means around their 10% and 90% points. Its count includes its share of the bonds, so a formally empty shell has one too.", "Energies are from the Fermi level, and states are counted down to −12 eV, or −17 for Ba 5p, Te 5s and Te 5p. A shell may have gaps between its marks, so its centre is a mean and needn't be a level. Weight in a distant band can pull a mark far out, and the centre too.", "Densities of states are of both spins, and are converged to about 5%, except beside narrow peaks and in dips. Those at the Fermi level are averaged over about 0.1 eV, so beside a steep edge they take in its tail.", "The rest of the states lies in shells that aren't named, such as most elements' outer s, or in no orbital, as between the atoms. Most metals' empty p shells aren't projected on, so their neighbours' counts and shares take in part of that weight.", "The empty d shell of Ba is projected on for the shares, and not for the counts.", "The d shell of Ba is wide enough to take in part of the neighbours' states, so its weight at the Fermi level can be too high.", "These states are calculated without spin–orbit coupling, which would split Ba 5p and Te 5p."], "structure": {"cell": {"a": 16.993, "b": 4.592, "c": 8.318, "beta": 115.26}, "sites": [["Ba", "4i", 0.1388, 0, 0.0755], ["Pd", "4i", 0.0561, 0, 0.4055], ["Pd", "4i", 0.3084, 0, 0.5838], ["Pd", "4i", 0.3927, 0, 0.3695], ["Te", "4i", 0.1962, 0, 0.7188], ["Te", "4i", 0.485, 0, 0.7644]], "relaxed_in": "r²SCAN", "starting_structure": "a calculated one from the Alexandria database"}, "values": {"filled_shells": {"Ba 5p": {"electrons_per_atom": 6.0, "centre_eV": -13.89, "lower_mark_eV": -14.1, "upper_mark_eV": -13.2}, "Pd 4d": {"electrons_per_atom": 9.4, "centre_eV": -2.59, "lower_mark_eV": -4.6, "upper_mark_eV": -1.1}, "Te 5s": {"electrons_per_atom": 1.7, "centre_eV": -12.01, "lower_mark_eV": -12.8, "upper_mark_eV": -8.4}, "Te 5p": {"electrons_per_atom": 4.6, "centre_eV": -3.68, "lower_mark_eV": -5.5, "upper_mark_eV": -0.6}}, "states_at_the_fermi_level_per_eV_per_atom": 0.47, "mean_states_per_eV_per_atom_in_ranges_from_the_fermi_level": {"−1.5 to 0 eV": 0.74, "−0.3 to 0 eV": 0.53, "0 to 0.3 eV": 0.47, "0 to 1.5 eV": 0.22}, "shares_at_the_fermi_level_percent": {"Pd 4d": 48, "Te 5p": 35, "Ba 5d": 8, "Te 5s": 1, "the rest": 7}, "states_at_the_fermi_level_per_eV_per_atom_of_its_element": {"Ba 5d": 0.24, "Pd 4d": 0.45, "Te 5s": 0.021, "Te 5p": 0.5}}, "ground_state": {"method": "r²SCAN", "program": "our DFT code", "energy_above_hull_meV_per_atom": 104, "magnetic_order": "none"}, "notes_on_the_results": {"notes": ["Within 1.5 eV of the Fermi level the density of states, per eV and atom and averaged over about 0.1 eV, is highest (0.97) at −0.50 eV. Within 1.5 eV of the Fermi level it is lowest (0.003) at +1.25 eV."]}, "run_times": {"this_property": ["Our DFT code, r²SCAN single point with density of states, 2 runs (12 atoms, 320 k-points, 2,025-point k-mesh for the density of states): 2.7 to 3.0 min each on 16 vCPUs (Intel Xeon).", "Of these, the runs added for the analysis of the shells (methods run: r²SCAN) used 48 vCPU-minutes.", "Of these, the runs added for the analysis of the Fermi level (methods run: r²SCAN) used 43 vCPU-minutes.", "A calculation may also rest on runs that weren't added for it."]}}